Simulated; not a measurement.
{"what": "the O 1s XPS line at a defect", "defect": "La in place of Si", "place": "3.0 Å from the electrode's outer plane at interface 1", "stack": "amorphous SiO₂ between W(110) electrodes with 1.8 more O per nm²", "series": ["XPS lines: Impurities in place of the oxide's cation at interface 1, in a stack of amorphous SiO₂ between W(110) electrodes with 1.8 more O per nm², by the element", "XPS lines: La in place of the oxide's cation at the interface, for amorphous SiO₂ between electrodes, by the electrode"], "model": "The clean cell has 210 atoms and an area of 114 Å², with sides of 10.4 and 11.0 Å. It repeats the electrode and the oxide with no vacuum, so it's a shorted capacitor with two interfaces, whose outer planes of metal are 19.6 Å apart. The electrode is 5 atomic planes of bcc W(110). It has r²SCAN's lattice. The oxide has 2 O atoms beyond its formula for each interface. The learned potential PET-MAD melted the oxide and cooled it over 19 ps to its bulk's density, with springs that kept the electrode whole, the silica fully bonded and the layers from mixing. r²SCAN took the lowest of 2 such stacks, tried 28 local disturbances on it (none of the last round lowered it by over 0.06 eV), and relaxed its atoms and period. It is one model, and a real interface has many structures. A barrier comes from a straight line through the oxide's inner potentials, extended towards the metal, though in a glass they can bend. ", "method": "XPS binding energies by ΔSCF in VASP 6.6.1, with plane waves to 420 eV and PAW potentials, in the meta-GGA r²SCAN, the meta-GGA LAK and the GGA PBEsol, each self-consistent. A binding energy is the total energy with one core electron taken from one atom, less the ground state's, with the atoms held. The valence electrons relax about the hole. The hole is spherical and has no spin, and the other core electrons are frozen, so there are no multiplets, spin–orbit splittings, satellites or widths. The structures were relaxed beforehand in our DFT code's r²SCAN. The runs have the one k-point (¼, ¼, 0), 0.2 eV of Gaussian smearing and no spin. The electron goes to the Fermi level, so the cell stays neutral. The hole's periodic images are removed by this study's own model of a Gaussian charge between grounded plates, with the oxide's calculated optical permittivity. The metal's electrons screen the hole, partly on its own atom, whose gain is counted in the bands within about 1 eV of the Fermi level. Holes are made only in the metal and within about 5.5 Å of it, since in so small a cell a further one and its images can pull the oxide's conduction band down to the Fermi level. The defect has the lowest form that a search found near its site, from starts that were built by rule or proposed by learned potentials. It's named as it was built, and its bonds show what it became. Only a few of the added and near atoms have a hole. Most near ones were picked for a bond to an added atom or for the largest change of their potential in our DFT code, so they aren't typical. The Fermi level sets its charge. Its own images are removed by that model too, with the static permittivity and a charge that is fitted to the far atoms' levels. The PAW files are La, O, Si_GW and W_sv_GW. Where mixing didn't settle, a run went on by direct minimisation, and any error from FEXCP is that first try's.", "known_errors": "Against measurements, this study's HSE06 values (r²SCAN's at metals) were off on average by 0.32 eV (28.4%) in 55 shifts of atoms at interfaces or defects (with the right sign in 50 of the 51 of 0.3 eV or more), 0.33 eV (12.1%) in 16 shifts between layers (with the right sign in 16 of the 16 of 0.3 eV or more) and 0.42 eV (42% of a typical shift of 1 eV) in 38 lines counted from another element's or from a metal's Fermi level. Our marks are 25% with nine right signs in ten for each of the first two groups, and 0.5 eV for the third. By those, the first misses. Without GeO₂'s values, whose miss led us to change Ge's PAW file, the first group was 0.29 eV (26.6%) off, and the first misses. 49 more measured values have no calculated one. A measured peak's assignment to a bonding is itself often inferred, and some were measured on another shell, as Ga's and Ge's 3d. Of the shifts in the first two groups, O's 12 were 0.50 eV (32.1%) off. As a test of the frozen core, HSE06's shifts between gas molecules were set against all-electron ΔSCF in PySCF: O 1s was, on average over 15 shifts, 0.02 eV (1%) off. The oxide's binding energies include this model's interface dipole, and are probably too high: against 18 measurements, such stacks' barriers for electrons in our DFT code's HSE06 were 0.8 eV off on average (25%) with oxidised interfaces and 1.3 eV (42%) with stoichiometric ones, mostly too low. In r²SCAN, in two stacks on Ru, a 4 × 4 mesh of k-points lowered the metal's line by 0.12 to 0.13 eV, which can be most of a metal atom's shift, and six of the oxide's by up to 0.06 eV (6% of a shift of 1 eV). In four stacks, twice the area moved eight of the oxide's lines by −0.07 to +0.12 eV. It raised most those whose hole draws part of an electron into the oxide, as happens where the barrier is low. ", "notes": ["With the defect, La211 lies 1.4 Å from the site of Si142, on which it was put; 9 bonds beyond the defect's own atoms have formed or broken, so the changes include a rearrangement of the stack.", "No hole was made on La, as in tests that pulled its empty 4f shell under the filled levels, and didn't converge."], "conventions": "A shift is positive where the binding energy is higher, and counts from a layer's mean line in the clean stack: O 1s from that of the amorphous SiO₂. A mean line is that of the layer's regular inner atoms, with their mean initial state and the mean screening of up to three of them. In the oxide they are those 3 to 5.5 Å from the metal, which screens them more than it would a thick film, and so unevenly that this zero is uncertain by a few tenths of an eV. A shift's initial-state part is that of the core's Kohn–Sham level in the ground state, and its final-state part is the rest, which comes from how the hole is screened. Each binding energy is calculated as a difference from the same line in a gas, and put on an absolute scale by the measured O 1s at 539.9 eV in H₂O (as given in Huang, J. Chem. Theory Comput., 20, 7990, 2024). A shift uses no measured value. Bader charges are our DFT code's, in r²SCAN, without the hole. Atoms keep their numbers in the clean stack. A depth counts from the plane that divides two layers, which an interface's own atoms can lie on either side of. Added atoms follow the last. A change is an atom's binding energy with the defect, less its own in the clean stack. Places in Å count from the defect's centre, with z across the layers.", "mean_lines_of_the_clean_stack": [{"line": "O 1s", "layer": "amorphous SiO₂", "inner_atoms": 26, "of_which_a_hole_counts_in_the_mean": 3, "shift_eV": "the zero", "O 1s binding energy from the Fermi level, eV": {"r²SCAN": 532.63, "LAK": 532.67, "PBEsol": 532.64}, "standard_deviation_of_their_initial_state_shifts_in_PBEsol_eV": 0.15, "part of the line that is screening by the other layers, in the continuum model, eV": -0.63}], "the_same_atoms_in_the_clean_stack": [{"atom": "O139", "place": "4.1 Å into the amorphous SiO₂ from the electrode's outer plane at interface 1", "bonds_angstrom": {"Si142": 1.609, "Si163": 1.611}, "bond_angles_degrees": [142], "bader_charge": -1.68, "O 1s shift, eV": {"r²SCAN": 0.15, "LAK": 0.15, "PBEsol": 0.15}, "parts_of_PBEsol's_shift_eV": {"initial_state": 0.13, "final_state": 0.02}, "O 1s binding energy from the Fermi level, eV": {"r²SCAN": 532.78, "LAK": 532.83, "PBEsol": 532.79}, "its_gain_of_electrons_with_the_hole_in_r²SCAN": 0.0}, {"atom": "O131", "place": "4.4 Å into the amorphous SiO₂ from the electrode's outer plane at interface 1", "bonds_angstrom": {"Si206": 1.591, "Si101": 1.6}, "bond_angles_degrees": [154], "bader_charge": -1.69, "O 1s shift, eV": {"r²SCAN": 0.1, "LAK": 0.1, "PBEsol": 0.12}, "parts_of_PBEsol's_shift_eV": {"initial_state": -0.07, "final_state": 0.19}, "O 1s binding energy from the Fermi level, eV": {"r²SCAN": 532.73, "LAK": 532.77, "PBEsol": 532.76}, "its_gain_of_electrons_with_the_hole_in_r²SCAN": 0.0}], "with_the_defect": [{"place": "3.0 Å into the amorphous SiO₂ from the electrode's outer plane at interface 1", "new_bonds_angstrom": {"W69–O120": 2.04, "W72–O189": 2.18, "W76–O189": 2.05, "W78–O83": 2.24, "O83–La211": 2.44, "O109–La211": 2.41, "O131–La211": 2.71, "O139–La211": 2.2, "O141–La211": 2.66, "O189–La211": 2.7, "O201–La211": 2.93}, "broken_bonds_angstrom": {"W66–O191": 2.78, "W68–O109": 3.15, "W73–O189": 3.29, "W76–O95": 3.1, "Si143–Si183": 2.69}, "atoms_with_a_hole": [{"atom": "O139", "which": "bonded to the added La", "place": "4.5 Å into the amorphous SiO₂ from the electrode's outer plane at interface 1", "bonds_angstrom": {"Si163": 1.597, "La211": 2.199}, "bond_angles_degrees": [137], "bader_charge": -1.53, "O 1s shift, eV": {"r²SCAN": -1.91, "LAK": -1.94, "PBEsol": -1.83}, "parts_of_PBEsol's_shift_eV": {"initial_state": -1.18, "final_state": -0.65}, "O 1s binding energy from the Fermi level, eV": {"r²SCAN": 530.72, "LAK": 530.73, "PBEsol": 530.81}, "its_gain_of_electrons_with_the_hole_in_r²SCAN": 0.0, "change_eV": {"r²SCAN": -2.06, "LAK": -2.09, "PBEsol": -1.98}, "parts_of_PBEsol's_change_eV": {"initial_state": -1.31, "final_state": -0.67}}, {"atom": "O131", "which": "bonded to the added La", "place": "4.5 Å into the amorphous SiO₂ from the electrode's outer plane at interface 1", "bonds_angstrom": {"Si206": 1.626, "Si101": 1.63, "La211": 2.712}, "bond_angles_degrees": [100, 113, 147], "bader_charge": -1.69, "O 1s shift, eV": {"r²SCAN": 0.88, "LAK": 0.86, "PBEsol": 0.85}, "parts_of_PBEsol's_shift_eV": {"initial_state": 0.85, "final_state": 0.0}, "O 1s binding energy from the Fermi level, eV": {"r²SCAN": 533.5, "LAK": 533.53, "PBEsol": 533.49}, "its_gain_of_electrons_with_the_hole_in_r²SCAN": 0.0, "change_eV": {"r²SCAN": 0.77, "LAK": 0.76, "PBEsol": 0.73}, "parts_of_PBEsol's_change_eV": {"initial_state": 0.92, "final_state": -0.19}}], "near_atoms_angstrom": {"La211": [0.0, 0.0, 0.0], "O139": [-0.17, 1.62, 1.48], "O109": [1.48, 1.57, -1.08], "O83": [-2.21, 0.63, -0.8], "O141": [-1.15, -1.68, -1.72], "O189": [1.93, -0.76, -1.74], "O131": [1.49, -1.69, 1.5], "O201": [-0.78, -2.61, 1.08], "W77": [0.42, -0.97, -3.09], "O90": [-2.94, -1.28, 0.91], "Si101": [0.76, -3.1, 1.14], "Si107": [-3.45, -0.19, -0.17], "W73": [0.26, 1.78, -3.0], "Si163": [0.62, 2.95, 1.86], "W78": [-2.15, -0.25, -2.86], "O207": [3.41, -0.04, 1.14], "Si206": [2.73, -0.95, 2.26]}, "PBEsol's initial-state changes of the near atoms' lines, with no hole, eV": {"O139 1s": -1.31, "O109 1s": -0.76, "O83 1s": -0.03, "O141 1s": 0.26, "O189 1s": 0.39, "O131 1s": 0.92, "O201 1s": 0.69, "W77 4f": -0.31, "O90 1s": 0.57, "Si101 2p": 0.5, "Si107 2p": 0.16, "W73 4f": -0.47, "Si163 2p": -0.67, "W78 4f": 0.34, "O207 1s": 0.23, "Si206 2p": 0.4}}], "agreement_of_the_functionals_on_the_changes": {"margin": 0.1, "all methods": {"on_each_atom's_sign": {"agree": 2, "disagree": 0}, "on_each_pair's_order": {"agree": 1, "disagree": 0}}, "LAK against r²SCAN": {"on_each_atom's_sign": {"agree": 2, "disagree": 0}, "on_each_pair's_order": {"agree": 1, "disagree": 0}, "mean_difference": -0.02, "mean_absolute_difference_as_percent_of_the_mean_size": 1.4, "mean_absolute_difference_in_changes_between_atoms_as_percent_of_their_mean_size": 0.7}, "PBEsol against r²SCAN": {"on_each_atom's_sign": {"agree": 2, "disagree": 0}, "on_each_pair's_order": {"agree": 1, "disagree": 0}, "mean_difference": 0.02, "mean_absolute_difference_as_percent_of_the_mean_size": 4.2, "mean_absolute_difference_in_changes_between_atoms_as_percent_of_their_mean_size": 4.2}}, "median minutes for one hole on 32 CPUs, with each functional starting from the last one's orbitals": {"PBEsol": 15.7, "r²SCAN": 6.0, "LAK": 8.9}, "run_times": ["single points of the ground state in VASP, in PBEsol, then r²SCAN, then LAK, 2 runs (210 atoms): 1,596 to 2,443 s each on 32 vCPUs (AMD EPYC, Intel Xeon).", "single points with a core hole in VASP, in PBEsol, then r²SCAN, then LAK, 7 runs (210 atoms): 1,154 to 2,503 s each on 32 vCPUs (AMD EPYC, Intel Xeon)."]}